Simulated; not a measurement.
{"formula": "C13H18N2O4", "space_group": "P-1", "property": "orbital make-up of the electronic states", "method": {"name": "r²SCAN+rVV10, with Löwdin's projections of the states", "program": "our DFT code", "known_error": "In our tests on 61 crystals, our DFT code and VASP agreed within 0.05 eV on a centre and 1 point on a share nine times in ten, but another choice of orbitals often changes a share by 10 to 60% of itself, and typically moves a centre by 0.1 eV, or by 0.3 for an early metal's d and 0.7 for a metal's p."}, "notes": ["Our DFT code projects the states on free atoms' orbitals, made orthogonal by Löwdin's method, and our own script averages over energy, so counts and shares are approximate.", "A shell's centre is the mean energy of the middle 80% of its filled states, over all its element's atoms, and its marks are the means around their 10% and 90% points. Its count includes its share of the bonds, so a formally empty shell has one too.", "Energies are from the valence-band top, and states are counted down to −12 eV. A shell may have gaps between its marks, so its centre is a mean and needn't be a level. Weight in a distant band can pull a mark far out, and the centre too.", "The shares of the highest filled and the lowest empty state are means over any states that are degenerate with them. Those within 0.3 eV can differ, since a flatter band nearby can outweigh that state.", "The rest of the states lies in shells that aren't named, such as most elements' outer s, or in no orbital, as between the atoms.", "The remaining notes are on the crystal's structure and ground state.", "In a crystal of molecules, the gap in r²SCAN+rVV10 was typically 35 to 45% narrower than by G₀W₀ in our tests."], "caution": "Some of these results are doubtful; see the notes after them.", "values": {"filled_shells": {"C 2p": {"electrons_per_atom": 2.8, "centre_eV": -4.77, "lower_mark_eV": -9.3, "upper_mark_eV": -1.0}, "H 1s": {"electrons_per_atom": 0.6, "centre_eV": -6.08, "lower_mark_eV": -9.7, "upper_mark_eV": -3.2}, "O 2p": {"electrons_per_atom": 4.9, "centre_eV": -3.52, "lower_mark_eV": -7.6, "upper_mark_eV": -1.2}, "N 2p": {"electrons_per_atom": 3.9, "centre_eV": -5.8, "lower_mark_eV": -10.4, "upper_mark_eV": -0.5}}, "shares_within_0.3_eV_of_the_valence_band_top_percent": {"N 2p": 52, "C 2p": 45, "O 2p": 1, "H 1s": 1, "the rest": 1}, "shares_within_0.3_eV_of_the_conduction_band_bottom_percent": {"C 2p": 73, "O 2p": 11, "N 2p": 8, "H 1s": 3, "the rest": 5}, "shares_of_the_highest_filled_state_percent": {"C 2p": 49, "N 2p": 47, "O 2p": 1, "H 1s": 1, "the rest": 1}, "shares_of_the_lowest_empty_state_percent": {"C 2p": 71, "O 2p": 10, "N 2p": 8, "H 1s": 4, "the rest": 6}}, "structure": {"cell": {"a": 8.824, "b": 9.29, "c": 9.386, "alpha": 108.34, "beta": 104.69, "gamma": 103.35}, "sites": [["C", "2i", 0.0138, 0.4909, 0.1809], ["C", "2i", 0.0566, 0.6726, 0.8941], ["C", "2i", 0.0865, 0.4114, 0.8343], ["C", "2i", 0.2014, 0.4561, 0.5312], ["C", "2i", 0.2087, 0.1752, 0.4762], ["C", "2i", 0.2578, 0.4913, 0.9285], ["C", "2i", 0.2781, 0.6219, 0.5975], ["C", "2i", 0.2905, 0.3547, 0.5564], ["C", "2i", 0.3194, 0.6553, 1.0007], ["C", "2i", 0.4459, 0.6913, 0.6952], ["C", "2i", 0.4654, 0.4093, 0.2757], ["C", "2i", 0.4585, 0.4248, 0.6544], ["C", "2i", 0.4704, 0.131, 0.2363], ["H", "2i", 0.0137, 0.2469, 0.1132], ["H", "2i", 0.1043, 0.8012, 0.2945], ["H", "2i", 0.097, 0.1844, 0.7768], ["H", "2i", 0.0704, 0.4037, 0.4572], ["H", "2i", 0.0763, 0.1395, 0.4588], ["H", "2i", 0.1454, 0.5468, 0.2511], ["H", "2i", 0.2086, 0.6996, 0.5749], ["H", "2i", 0.219, 0.1295, 0.3575], ["H", "2i", 0.2673, 0.1153, 0.5453], ["H", "2i", 0.2691, 0.8702, 0.0422], ["H", "2i", 0.2913, 0.1017, 0.9434], ["H", "2i", 0.3245, 0.0451, 0.7835], ["H", "2i", 0.3387, 0.4213, 0.9427], ["H", "2i", 0.3351, 0.3555, 0.1997], ["H", "2i", 0.372, 0.8721, 0.4867], ["H", "2i", 0.3987, 0.9076, 0.3408], ["H", "2i", 0.4492, 0.7225, 0.0739], ["H", "2i", 0.4697, 0.6522, 0.3265], ["O", "2i", 0.2681, 0.1095, 0.8388], ["O", "2i", 0.3258, 0.834, 0.3697], ["O", "2i", 0.3332, 0.0687, 0.1204], ["O", "2i", 0.461, 0.9517, 0.701], ["N", "2i", 0.0217, 0.2513, 0.7639], ["N", "2i", 0.2201, 0.7442, 0.9835]], "relaxed_in": "r²SCAN+rVV10", "starting_structure": "a measured one from the Crystallography Open Database"}, "ground_state": {"method": "r²SCAN+rVV10", "program": "our DFT code", "energy_above_hull_meV_per_atom": 116, "magnetic_order": "none"}, "notes_on_the_results": {"notes": ["What a shell has below the lowest energy that is counted, as in the 2s bands of N, O and F, is left out, so its count can be short. That limit may run through a band here, so the marks and centres of N 2p may depend on it.", "The remaining notes are on the crystal's structure and ground state.", "Its volume ends 5% smaller than in the measured structure from which it began. The calculation leaves out thermal and zero-point expansion."]}, "run_times": {"this_property": ["Our DFT code, r²SCAN+rVV10 single point with density of states (74 atoms, 3×3×3 k-mesh, 7×7×7 k-mesh for the density of states): 8.4 min on 16 vCPUs (Intel Xeon)."]}}